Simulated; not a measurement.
{"formula": "NiRuSbO6", "space_group": "P-31c", "property": "Bader charges", "method": {"name": "r²SCAN+U (U = 2.4 eV on Ni), with Bader's analysis of the density", "program": "our DFT code", "known_error": "In our tests on over 100 crystals, our DFT code's and VASP's mean charges of an element differed by 0.01 e in the median, and by about 0.3 e at most, in perchlorates, where our DFT code's match a calculation with all the electrons."}, "notes": ["A Bader charge is not an oxidation state: in a salt it's usually smaller, and in an alloy it also counts how the atoms share the space.", "Our own script averages the atoms' charges, and gives any maximum of the density on a bond between two like atoms of a non-metal or metalloid to those atoms.", "The values leave out spin–orbit coupling.", "The remaining notes are on the crystal's structure and ground state.", "The magnetic orders were compared without spin–orbit coupling, which is strong on Ru, and can change which is lowest.", "r²SCAN+U can choose the wrong magnetic order, or give one to a crystal that really has none."], "caution": "The crystal's structure or ground state is in some doubt; see the notes after the results.", "structure": {"cell": {"a": 5.118, "c": 8.76}, "sites": [["Ni", "2b", 0, 0, 0], ["Ru", "2c", "1/3", "2/3", 0.25], ["Sb", "2d", "2/3", "1/3", 0.25], ["O", "12i", 0.0057, 0.3515, 0.1302]], "relaxed_in": "r²SCAN+U (U = 2.4 eV on Ni)", "starting_structure": "a calculated one from the Alexandria database"}, "values": {"mean_charges_e": {"Ni": 1.44, "Ru": 2.11, "Sb": 3.03, "O": -1.1}, "mean_basin_volumes_Å3": {"Ni": 9.4, "Ru": 9.8, "Sb": 9.0, "O": 11.9}}, "ground_state": {"method": "r²SCAN+U", "program": "our DFT code", "energy_above_hull_meV_per_atom": 93, "magnetic_order": "antiferromagnetic"}, "notes_on_the_results": {"notes": ["The remaining notes are on the crystal's structure and ground state.", "The crystal has moments on Ru, which has no U, and in our tests on such compounds the gap in r²SCAN+U was typically a third of HSE06's."]}, "run_times": {"this_property": ["Our DFT code, r²SCAN+U single point with Bader charges (36 atoms, 90 k-points, spin-polarised): 60 s on 16 vCPUs (AMD EPYC)."]}}